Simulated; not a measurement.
{"formula": "Bi3O4Cl", "space_group": "C2/c", "property": "an insulator's quasiparticle gap, as photoemission measures it", "method": {"name": "G₀W₀, starting from the crystal as relaxed in r²SCAN", "program": "dft", "settings": {"start": "HSE06"}, "as_run": ["G₀W₀ from HSE06, by the DFT code, on the structure that r²SCAN relaxed in the DFT code, with the screening's full dependence on frequency and without spin–orbit coupling or phonons."], "by_quantity": ["band gap, least direct gap: G₀W₀ from HSE06"], "in_general": "One step of many-body perturbation theory corrects a starting functional's band edges for screened exchange and correlation. Excitons, phonons and spin–orbit coupling, which usually lower absorption edges, are left out. Started from r²SCAN it averaged 0.1 eV above 24 simple solids' measured gaps, and started from HSE06 0.3, scattering by 0.2. From r²SCAN, shallow filled d levels left gaps too narrow, by 1.4 eV in CuCl and 0.5 in ZnO, probably partly because our basis is incomplete. The DFT code calculates the quasiparticle levels. Our own scripts extrapolate them in plane waves and k-points, interpolate the corrections onto the crystal's denser bands, and for heavy atoms may estimate spin–orbit coupling from its effect in r²SCAN."}, "notes": ["G₀W₀ from HSE06, by the DFT code, on the structure that r²SCAN relaxed in the DFT code, with the screening's full dependence on frequency and without spin–orbit coupling or phonons."], "caution": "Some of these results are doubtful; see the notes after them.", "values": {"band_gap_by_G₀W₀_from_HSE06_in_eV": 4.28, "least_direct_gap_by_G₀W₀_from_HSE06_in_eV": 4.36, "excess_of_the_least_direct_gap_over_the_band_gap_by_G₀W₀_from_HSE06_in_eV": 0.08}, "structure": {"cell": {"a": 19.452, "b": 5.692, "c": 5.73, "beta": 105.69}, "sites": [["Bi", "4e", 0, 0.704, 0.25], ["Bi", "8f", 0.1455, 0.2051, 0.4365], ["O", "8f", 0.0648, 0.4312, 0.4829], ["O", "8f", 0.0927, 0.039, 0.1082], ["Cl", "4c", 0.25, 0.25, 0]], "relaxed_in": "r²SCAN", "starting_structure": "a measured one from the Crystallography Open Database"}, "notes_on_the_results": {"notes": ["Band gap by G₀W₀: 4.28 eV, indirect, from the zone-boundary point k = (0.5, 0.5, 0) to the zone-boundary point k = (1, 0, 0). The least direct gap is 4.36 eV, at the zone-boundary point k = (1, 0, 0). Here k is in the reciprocal axes of the conventional cell.", "In HSE06, G₀W₀'s two edge states lie 3.60 eV apart. With bare exact exchange in place of HSE06's exchange and correlation they would lie 10.1 eV apart, so screening takes back 5.8 eV. The quasiparticles' weights Z are 0.79 at the top and 0.83 at the bottom.", "Convergence: 20 k-points, with the screening and the empty bands cut off at 100 eV, give an unconverged 3.93 eV. Extrapolating the mesh, from 9 and 20 points, changes that by −0.01 eV. Extrapolating the basis, by runs with harder PAW files and cutoffs of up to 260 eV on a coarser mesh, from r²SCAN, and by a remainder that is fitted to higher cutoffs in small cells, changes it by +0.36 eV. An edge lies between the mesh's points, where the correction is interpolated. The numerical error is about ±0.08 eV, mostly from the basis.", "Spin–orbit coupling narrows r²SCAN's gap by 0.26 eV."], "on_the_method": {"caveats": ["An edge lies between the mesh's points, where the correction is interpolated. The numerical error is about ±0.08 eV, mostly from the basis."], "uncertainty_of_the_calculation": {"band gap": "0.08 eV"}}}, "run_times": {"this_calculation": ["G₀W₀@HSE06 quasiparticle energies with their ground state, 2 runs (16 atoms, 770 bands, 100 eV screening cutoff): 15 s (9 k-points) and 38 s (20 k-points) on 16 vCPUs (AMD EPYC).", "G₀W₀@r²SCAN quasiparticle energies with their ground state, 2 runs (16 atoms, 4 k-points): 16 s (770 bands, 100 eV screening cutoff) and 32 s (846 bands, 105 eV screening cutoff) on 4 vCPUs (AMD EPYC).", "G₀W₀@r²SCAN quasiparticle energies with their ground state (16 atoms, 4 k-points, 1,570 bands, 165 eV screening cutoff): 27 s on 16 vCPUs (Intel Xeon).", "G₀W₀@r²SCAN quasiparticle energies with their ground state (16 atoms, 4 k-points, 3,007 bands, 260 eV screening cutoff): 41 s on 60 vCPUs (AMD EPYC).", "r²SCAN single point with band energies (16 atoms, 36 k-points, bands at 7 k-points): 5 s on 16 vCPUs (Intel Xeon).", "r²SCAN single point with band energies (16 atoms, 36 k-points, bands at 1 k-point): 6 s on 4 vCPUs (AMD EPYC 9R45).", "r²SCAN+SOC single point with band energies (16 atoms, 36 k-points, with a search for the band edges over many further k-points): 17 s on 16 vCPUs (Intel Xeon).", "Together these used 72 vCPU-minutes."]}}